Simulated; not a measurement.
{"formula": "La4AsNSe2", "space_group": "P2/m", "property": "optical response and colour of a metal", "method": {"name": "r²SCAN+rVV10", "program": "dft", "known_error": "In our tests on 21 metals, its reflectance near 633 nm missed the measured one by 4 percentage points in the median, but by 19 to 28 in copper, TiN and AuAl₂, and in an earlier test by 38 in VN."}, "notes": ["The spectrum is that of independent particles, without local fields or spin–orbit coupling. The free electrons' damping isn't calculated, but taken as 0.1 eV. The transitions between bands are smeared by 0.1 eV, and their lifetimes, which would smooth peaks and dips, are left out.", "A reflectance is a flat surface's at normal incidence, and the colour is that of its mirror reflection in daylight. They and ε are means over polarisations. The film is free-standing and has that mean ε, and the sunlight is AM1.5G. The sphere is far smaller than the wavelength, and a value for a range is a mean over photon energy. The dip is the lowest clear local minimum from 390 to 750 nm, and its place is only rough.", "r²SCAN+rVV10 misplaces the f levels of La, so the transitions from or to them are unreliable.", "The lowest plasmon is taken as the first energy at which ε₁ rises through zero with an ε₂ under 2, or under 5 if that zero is sharp. The strongest peak of energy loss can lie far higher. Over 8 eV ε₁ often grazes zero, so the plasmon can be many eV wide, and another zero could have counted. Its energy hasn't been tested against measurement."], "values": {"unscreened_plasma_energy_of_free_electrons_eV": 3.08, "least_unscreened_plasma_energy_over_polarisations_eV": 2.89, "polarisation_of_plasmon_and_onset": "in the direction in which the crystal conducts best", "lowest_plasmon_eV": 11.5, "interband_onset_eV": null, "reflectance_percent": {"450 nm": 25, "550 nm": 21, "633 nm": 13, "650 nm": 11}, "permittivity_at_633_nm": {"ε1": 4.0, "ε2": 1.3}, "dip_in_reflectance": {"wavelength_nm": 680, "reflectance_percent": 10}, "interband_ε2": {"0.5 eV": 32, "0.75 eV": 13, "1 eV": 8.2, "1.25 eV": 6.0, "1.5 eV": 2.9, "2 eV": 1.2, "3 eV": 4.6, "5 eV": 7.1}, "colour_CIELAB": {"L*": 52, "a*": -9, "b*": -9, "C*": 13}, "sunlight_absorbed_by_an_opaque_piece_percent": 65, "daylight_through_a_10_nm_film_percent": 74, "width_of_hyperbolic_range_eV": 0.0, "absorption_of_a_small_sphere_in_water_um2_per_um3": {"400 to 700 nm": 8.0, "700 to 1350 nm": 19}, "mean_interband_ε2_from_800_to_2500_nm": 10}, "structure": {"cell": {"a": 7.2, "b": 4.139, "c": 7.368, "beta": 108.9}, "sites": [["La", "2m", 0.2819, 0, 0.7862], ["La", "2n", 0.2667, 0.5, 0.2249], ["As", "1a", 0, 0, 0], ["N", "1e", 0.5, 0.5, 0], ["Se", "1f", 0, 0.5, 0.5], ["Se", "1g", 0.5, 0, 0.5]], "relaxed_in": "r²SCAN+rVV10", "starting_structure": "a calculated one from the Alexandria database"}, "ground_state": {"method": "r²SCAN+rVV10", "program": "dft", "energy_above_hull_meV_per_atom": 89, "magnetic_order": "none"}, "notes_on_the_results": {"notes": ["The free electrons' plasma energy is 3.08 eV (3.3 nearly perpendicular to the bc plane, 3.1 along b and 2.9 at 5° from c). The plasmon is given for light polarised in the direction in which the crystal conducts best. That polarisation's ε₁ first rises through zero at 1.52 eV, but with an ε₂ of 2.4 that is too damped to count as a plasmon. With such a loss a zero counts only if its width is under a fifth of its energy, and this one's width is 0.37 eV. The lowest zero that is sharp, or has little loss, is the plasmon at 11.50 eV.", "Up to 8 eV, the mean ε₂ of the transitions between bands has local peaks of 37 at 0.4 eV, 9.2 at 4.5 eV and 8.8 at 6.4 eV. For light polarised in the direction in which the crystal conducts best, the ε₂ of the transitions between bands is already over 1 at 0.3 eV, the lowest energy that is looked at, so no onset is given. A clear window, in which it stays under 1 just above the plasmon, is looked for only where the plasmon lies under 5 eV.", "At 633 nm, depending on the polarisation, the reflectance runs from 11 to 14%, a contrast of 3 points.", "Between 0.5 and 5 eV, a small sphere of it in water absorbs with its most prominent peak at 1.41 eV, where its cross-section for each volume is 33 μm² per μm³ and ε is −1.8 + 3.0i for the polarisation that absorbs most. The sphere's plasmon needs ε₁ near −3.5 and a small ε₂.", "From 6.54 eV to 6.72 eV, ε₁ is negative for one polarisation and positive for another, and that is the widest of several such stretches. But to count as hyperbolic it has to be larger in size than ε₂ in both, and no such range is 0.05 eV wide. Within that stretch it comes nearest at 6.62 eV, where ε is −0.37 + 8.8i at 14° from c and 0.36 + 8.5i at 33° from a."]}, "run_times": {"this_property": ["r²SCAN+rVV10 single point with independent-particle optics (8 atoms, 288 k-points, 144-point k-mesh for the optics, 155 bands, k·p interpolation between the k-points): 69 s on 16 vCPUs (AMD EPYC)."]}}